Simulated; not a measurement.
{"formula": "Sr2AuIn2", "space_group": "Amm2", "property": "plasma frequency and Fermi velocity", "method": {"name": "r²SCAN", "program": "The DFT code and BoltzTraP2 26.3.1", "known_error": "In our tests on 28 metals, its plasma frequencies missed the measured ones by 13% in the median and were mostly too high, most of all in the magnets Fe and FeSn, at 1.7 and 2.6 times the measured."}, "notes": ["BoltzTraP2 interpolated the bands from 1610 irreducible k-points. The sums over the Fermi surface are at 300 K, without spin–orbit coupling. The plasma frequency is Drude's, unscreened. All electrons are taken to have one mean free path λ, which isn't calculated. Correlations that make electrons heavier are left out."], "structure": {"cell": {"a": 4.098, "b": 4.814, "c": 15.104}, "sites": [["Sr", "2a", 0, 0, 0], ["Sr", "2a", 0, 0, 0.2481], ["Au", "2b", 0.5, 0, 0.4237], ["In", "2b", 0.5, 0, 0.6188], ["In", "2b", 0.5, 0, 0.8233]], "relaxed_in": "r²SCAN", "starting_structure": "a calculated one from the Alexandria database"}, "values": {"plasma_frequency_eV": 4.33, "rms_fermi_velocity_1e5_m_per_s": 6.9, "resistivity_times_mean_free_path_1e-16_ohm_m2": 19.1, "lowest_plasma_frequency_eV": 2.92, "highest_plasma_frequency_eV": 5.17, "resistivity_times_mean_free_path_along_best_axis_1e-16_ohm_m2": 14.2, "resistivity_times_mean_free_path_along_worst_axis_1e-16_ohm_m2": 37.0}, "ground_state": {"method": "r²SCAN", "program": "dft", "energy_above_hull_meV_per_atom": 78, "magnetic_order": "none"}, "notes_on_the_results": {"notes": ["The plasma frequency is 5.17 eV along a, 4.57 along b and 2.92 along c, with a root mean square of 4.33. On their own k-mesh, these sums have 0.45 states per eV and atom at the Fermi level.", "The resistivity times λ is 14.2 × 10⁻¹⁶ Ω m² along a, 16.6 along b and 37.0 along c, with a harmonic mean of 19.1."]}, "run_times": {"this_property": ["r²SCAN single point with band energies, 2 runs (5 atoms, 320 k-points): 33 s (bands at 98 k-points) and 38 s (bands at 261 k-points) on 4 vCPUs (Intel Xeon).", "r²SCAN single point with band energies, 5 runs (5 atoms, 320 k-points): from 16 s (bands at 320 k-points) to 35 s (bands at 1,610 k-points) on 16 vCPUs (Intel Xeon), summing to 1.9 min.", "BoltzTraP2, band interpolation and Boltzmann transport, 4 runs (5 atoms, 5 bands): from 11 s (98 irreducible k-points) to 30 s (1,610 irreducible k-points) on 4 vCPUs (AMD EPYC), summing to 69 s.", "Together these used 39 vCPU-minutes."]}}